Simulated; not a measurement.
{"formula": "CsLiHfSe3", "space_group": "Cmcm", "property": "Bader charges", "method": {"name": "r²SCAN+rVV10, with Bader's analysis of the density", "program": "our DFT code", "known_error": "In our tests on over 100 crystals, our DFT code's and VASP's mean charges of an element differed by 0.01 e in the median, and by about 0.3 e at most, in perchlorates, where our DFT code's match a calculation with all the electrons."}, "notes": ["Sites are numbered by element in the order of the structure's list, and are given only where an element's atoms differ by 0.05 e or more.", "A Bader charge is not an oxidation state: in a salt it's usually smaller, and in an alloy it also counts how the atoms share the space.", "Our own script averages the atoms' charges, and gives any maximum of the density on a bond between two like atoms of a non-metal or metalloid to those atoms.", "The values leave out spin–orbit coupling.", "The remaining notes are on the crystal's structure and ground state.", "The gap in r²SCAN+rVV10 is typically 20 to 30% too narrow, by our tests.", "With spin–orbit coupling a gap in r²SCAN+rVV10 is usually too narrow, so it needn't be nearer the real one than the gap without."], "structure": {"cell": {"a": 3.937, "b": 15.591, "c": 10.401}, "sites": [["Cs", "4c", 0, 0.2596, 0.25], ["Li", "4c", 0, 0.5421, 0.25], ["Hf", "4a", 0, 0, 0], ["Se", "4c", 0, 0.9507, 0.25], ["Se", "8f", 0, 0.3851, 0.5418]], "relaxed_in": "r²SCAN+rVV10", "starting_structure": "a calculated one from the Open Quantum Materials Database"}, "values": {"mean_charges_e": {"Cs": 0.8, "Li": 0.86, "Hf": 2.12, "Se": -1.26}, "charges_of_unlike_sites_e": {"Se1": -1.3, "Se2": -1.24}, "mean_basin_volumes_Å3": {"Cs": 35.8, "Li": 3.3, "Hf": 13.6, "Se": 35.7}}, "ground_state": {"method": "r²SCAN+rVV10", "program": "our DFT code", "energy_above_hull_meV_per_atom": 0, "magnetic_order": "none"}, "run_times": {"this_property": ["Our DFT code, r²SCAN+rVV10 single point with Bader charges (12 atoms, 120 k-points): 47 s on 4 vCPUs (Intel Xeon)."]}}